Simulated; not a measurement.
{"formula": "Fe5Ni7", "space_group": "C2/m", "property": "surface energy and work function", "of": {"face": "(0 0 1)", "terminations": ["Fe2Ni, with FeNi2 at 1.83 Å beneath it as cut", "FeNi2, with FeNi2 at 1.79 Å and FeNi2 at 3.58 Å beneath it as cut"]}, "method": {"name": "r²SCAN on a slab", "program": "dft", "known_error": "In our r²SCAN tests on four faces of Fe and Ni, work functions were 0.25 to 1.0 eV too low, and Fe's mean surface energy matched measurement; other magnets' are untested."}, "notes": ["The slab was started in the crystal's magnetic order, and no other was tried at the face.", "The surface stress is rough: in our test on one face of a metal, it went from 0.8 to 1.9 N/m with the mesh and the thickness.", "The moments are sizes, for each element's outermost atoms, however deep those lie. Each is within a sphere whose radius is about 0.4 of its atom's shortest bond, so a change in that bond at the face changes the value by that alone.", "The slab's two sides differ, so its energy and stress are their means, and any pair of numbers is in the order of the terminations.", "The slab is bare and stoichiometric. A learned potential (PET-OMat) chose its cut and starting positions, from which r²SCAN relaxed it, with its middle held. A reconstruction may have been missed, and no other thickness was tried.", "The remaining notes are on the crystal's structure and ground state.", "r²SCAN puts the magnetic metals Cr, Fe and Co too low in energy beside many of their compounds, so one that has been made can seem unstable, most of all where that element is among its competing phases.", "r²SCAN can give a metal moments that are too large, or that the real one lacks, and can choose the wrong order."], "values": {"mean_surface_energy_J_per_m2": 2.5, "work_function_eV": [4.61, 4.68], "mean_tensile_surface_stress_averaged_over_directions_N_per_m": 2.5, "outer_atoms_move_out_from_slab_middle_A": [{"Fe": 0.04, "Ni": -0.13}, {"Fe": 0.04, "Ni": -0.09}], "moment_within_spheres_of_topmost_atoms_μB": [{"Fe": 3.18, "Ni": 0.86}, {"Fe": 3.24, "Ni": 0.81}], "their_moment_within_spheres_in_the_crystal_μB": [{"Fe": 2.99, "Ni": 0.8}, {"Fe": 3.0, "Ni": 0.74}]}, "structure": {"cell": {"a": 10.682, "b": 3.446, "c": 7.235, "beta": 90.55}, "sites": [["Fe", "2a", 0, 0, 0], ["Fe", "4i", 0.1683, 0, 0.2432], ["Fe", "4i", 0.3382, 0, 0.4922], ["Ni", "2c", 0, 0, 0.5], ["Ni", "4i", 0.1658, 0, 0.7507], ["Ni", "4i", 0.3327, 0, 0.9988], ["Ni", "4i", 0.4977, 0, 0.7497]], "relaxed_in": "r²SCAN", "starting_structure": "a calculated one from the Alexandria database", "slab": {"atoms": 24, "thickness_A": 14.5, "surface_cell": {"a": 3.45, "b": 5.61, "gamma": 107.9}}}, "ground_state": {"method": "r²SCAN", "program": "dft", "energy_above_hull_meV_per_atom": 46, "magnetic_order": "ferromagnetic"}, "notes_on_the_results": {"notes": ["The cut breaks 32.6 Fe–Ni (2.46 to 2.64 Å), 16.3 Fe–Fe (2.54 to 2.58 Å) and 16.3 Ni–Ni (2.50 to 2.52 Å) bonds per nm², for the two new faces together.", "Another cut of this face gives 2.47 J/m², as the mean of its two sides."]}, "run_times": {"this_property": ["The learned potential PET-OMat, first guess at the structure, which DFT may not use (12 atoms): 9 s on 4 vCPUs (AMD EPYC).", "The learned potential PET-OMat, screening and relaxations of candidate slabs, 3 runs (at most 96 atoms): from 25 s (1 face) to 2.4 min (15 faces) on 16 vCPUs, summing to 4.4 min.", "r²SCAN relaxation in a fixed cell, 2 runs (72 atoms, 20 k-points, spin-polarised, cell with vacuum, 4 steps): 9 s each on one H100 GPU.", "r²SCAN relaxation in a fixed cell (24 atoms, 121 k-points, spin-polarised, cell with vacuum, 4 steps): 3.5 min on 16 vCPUs (AMD EPYC).", "r²SCAN single point (72 atoms, 48 k-points, spin-polarised, cell with vacuum): 12 s on one H100 GPU.", "r²SCAN single point, 2 runs (12 atoms, 1,536 k-points, spin-polarised): 3.9 to 5.8 min each on 4 vCPUs (Intel Xeon 6975P-C).", "r²SCAN single point, 3 runs (spin-polarised): from 49 s (12 atoms, 2,304 k-points) to 10 min (24 atoms, 256 k-points, cell with vacuum) on 16 vCPUs, summing to 17 min.", "r²SCAN relaxation in a fixed cell (24 atoms, 121 k-points, spin-polarised, cell with vacuum, 5 steps): 2.3 min on 16 vCPUs (Intel Xeon).", "r²SCAN single point (24 atoms, 256 k-points, spin-polarised, cell with vacuum): 3.9 min on 16 vCPUs (Intel Xeon).", "Together these used 8.8 vCPU-hours and 29 s of an H100.", "These runs were for 4 cuts of its faces together."]}}